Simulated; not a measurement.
{"formula": "BaCuZnSi2", "space_group": "I-4m2", "property": "orbital make-up of the electronic states", "method": {"name": "r²SCAN, with Löwdin's projections of the states", "program": "our DFT code", "known_error": "In our tests on 61 crystals, our DFT code and VASP agreed within 0.05 eV on a centre and 1 point on a share nine times in ten, but another choice of orbitals often changes a share by 10 to 60% of itself, and typically moves a centre by 0.1 eV, or by 0.3 for an early metal's d and 0.7 for a metal's p."}, "notes": ["Our DFT code projects the states on free atoms' orbitals, made orthogonal by Löwdin's method, and our own script averages over energy, so counts and shares are approximate.", "A shell's centre is the mean energy of the middle 80% of its filled states, over all its element's atoms, and its marks are the means around their 10% and 90% points. Its count includes its share of the bonds, so a formally empty shell has one too.", "In our tests against measurement (in arXiv:1505.05245 and arXiv:2007.11150), r²SCAN put the d states of Zn and Cd 1.6 to 3.2 eV too high.", "Energies are from the Fermi level, and states are counted down to −12 eV, or −17 for Ba 5p, Zn 3d and Si 3p. A shell may have gaps between its marks, so its centre is a mean and needn't be a level. Weight in a distant band can pull a mark far out, and the centre too.", "Densities of states are of both spins, and are converged to about 5%, except beside narrow peaks and in dips. Those at the Fermi level are averaged over about 0.1 eV, so beside a steep edge they take in its tail.", "The rest of the states lies in shells that aren't named, such as most elements' outer s, or in no orbital, as between the atoms. Most metals' empty p shells aren't projected on, so their neighbours' counts and shares take in part of that weight.", "The empty d shell of Ba is projected on for the shares, and not for the counts.", "The d shell of Ba is wide enough to take in part of the neighbours' states, so its weight at the Fermi level can be too high.", "These states are calculated without spin–orbit coupling, which would split Ba 5p."], "structure": {"cell": {"a": 4.382, "c": 10.179}, "sites": [["Ba", "2a", 0, 0, 0], ["Cu", "2c", 0, 0.5, 0.25], ["Zn", "2d", 0, 0.5, 0.75], ["Si", "4e", 0, 0, 0.3779]], "relaxed_in": "r²SCAN", "starting_structure": "a calculated one from the Alexandria database"}, "values": {"filled_shells": {"Ba 5p": {"electrons_per_atom": 6.0, "centre_eV": -12.98, "lower_mark_eV": -13.3, "upper_mark_eV": -10.9}, "Cu 3d": {"electrons_per_atom": 9.7, "centre_eV": -3.0, "lower_mark_eV": -3.6, "upper_mark_eV": -2.0}, "Zn 3d": {"electrons_per_atom": 10.0, "centre_eV": -7.48, "lower_mark_eV": -7.9, "upper_mark_eV": -7.1}, "Si 3p": {"electrons_per_atom": 3.6, "centre_eV": -2.64, "lower_mark_eV": -6.8, "upper_mark_eV": -0.6}}, "states_at_the_fermi_level_per_eV_per_atom": 0.31, "mean_states_per_eV_per_atom_in_ranges_from_the_fermi_level": {"−1.5 to 0 eV": 0.49, "−0.3 to 0 eV": 0.38, "0 to 0.3 eV": 0.26, "0 to 1.5 eV": 0.2}, "shares_at_the_fermi_level_percent": {"Si 3p": 53, "Ba 5d": 22, "Cu 3d": 9, "Zn 3d": 1, "the rest": 15}, "states_at_the_fermi_level_per_eV_per_atom_of_its_element": {"Ba 5d": 0.35, "Cu 3d": 0.13, "Zn 3d": 0.015, "Si 3p": 0.41}}, "ground_state": {"method": "r²SCAN", "program": "our DFT code", "energy_above_hull_meV_per_atom": 49, "magnetic_order": "none"}, "notes_on_the_results": {"notes": ["Within 1.5 eV of the Fermi level the density of states, per eV and atom and averaged over about 0.1 eV, is highest (0.78) at the lower end of that range. Within 1.5 eV of the Fermi level it is lowest (0.13) at +1.10 eV."]}, "run_times": {"this_property": ["Our DFT code, r²SCAN single point with density of states, 2 runs (5 atoms, 9×9×9 k-mesh, 16×16×16 k-mesh for the density of states): 37 to 43 s each on 4 vCPUs (AMD EPYC).", "Of these, the runs added for the analysis of the shells (methods run: r²SCAN) used 2.5 vCPU-minutes.", "Of these, the runs added for the analysis of the Fermi level (methods run: r²SCAN) used 2.9 vCPU-minutes.", "A calculation may also rest on runs that weren't added for it."]}}